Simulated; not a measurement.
{"formula": "LaCu4In", "space_group": "F-43m", "property": "elastic stiffness", "method": {"name": "r²SCAN, from the stresses under strains of about 1% with the atoms relaxed, at 0 K", "program": "dft", "known_error": "In our tests of r²SCAN on semiconductors and insulators without moments, the bulk modulus was typically 6% from the measured one (167 crystals), and the shear modulus 4%, mostly too high (57). The strained cells have tetrahedra with Blöchl's correction."}, "notes": ["The constants are the independent ones, in Voigt's notation.", "The first three moduli are a polycrystal's, as Hill's means of Reuss's and Voigt's bounds, and they give the sound speeds and the Debye temperature. The hydrostatic bulk modulus is a single crystal's, in the limit of zero pressure. The minimum conductivity is Cahill's estimate of what vibrations alone would carry in the same solid fully disordered, at high temperature, and isn't the crystal's.", "An elastically stable crystal can still have unstable vibrations.", "The remaining notes are on the crystal's structure and ground state.", "In an intermetallic compound, boride, carbide or silicide of a transition metal, the gap in r²SCAN can be too wide as well as too narrow."], "caution": "The crystal's structure or ground state is in some doubt; see the notes after the results.", "values": {"bulk_modulus_GPa": 100, "shear_modulus_GPa": 40.2, "young_modulus_GPa": 106, "poisson_ratio": 0.32, "elastically_stable": true, "elastic_constants_GPa": {"C11": 142, "C12": 79.8, "C44": 47.8}, "density_g_per_cm3": 8.45, "hydrostatic_bulk_modulus_GPa": 100, "bulk_modulus_bounds_GPa": [100, 100], "shear_modulus_bounds_GPa": [39.3, 41.1], "universal_anisotropy_index": 0.23, "bulk_over_shear_modulus": 2.5, "young_moduli_along_x_y_z_GPa": [84.5, 84.5, 84.5], "linear_compressibilities_along_x_y_z_per_TPa": [3.32, 3.32, 3.32], "longitudinal_sound_speed_km_per_s": 4.27, "transverse_sound_speed_km_per_s": 2.18, "mean_sound_speed_km_per_s": 2.44, "debye_temperature_K": 285, "minimum_lattice_thermal_conductivity_W_per_m_K": 0.74}, "structure": {"cell": {"a": 7.363}, "sites": [["La", "4a", 0, 0, 0], ["Cu", "16e", 0.6234, 0.6234, 0.6234], ["In", "4c", 0.25, 0.25, 0.25]], "relaxed_in": "r²SCAN", "starting_structure": "a calculated one from the Open Quantum Materials Database"}, "ground_state": {"method": "r²SCAN", "program": "dft", "energy_above_hull_meV_per_atom": 38, "magnetic_order": "none"}, "notes_on_the_results": {"notes": ["The remaining notes are on the crystal's structure and ground state.", "Learned potentials relaxed some other structures of this formula and put them higher, and DFT didn't calculate them, so one may still be lower."]}, "run_times": {"this_property": ["r²SCAN relaxation in a fixed cell for the elastic constants, 2 runs (6 atoms, 13×13×13 k-mesh, 3 steps): 13 to 32 s each on 16 vCPUs."]}}